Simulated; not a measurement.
{"formula": "La6CoIn", "space_group": "C2/m", "property": "Bader charges", "method": {"name": "r²SCAN, with Bader's analysis of the density", "program": "our DFT code", "known_error": "In our tests on over 100 crystals, our DFT code's and VASP's mean charges of an element differed by 0.01 e in the median, and by about 0.3 e at most, in perchlorates, where our DFT code's match a calculation with all the electrons."}, "notes": ["A Bader charge is not an oxidation state: in a salt it's usually smaller, and in an alloy it also counts how the atoms share the space.", "Our own script averages the atoms' charges, and gives any maximum of the density on a bond between two like atoms of a non-metal or metalloid to those atoms.", "Electrons between the atoms, as in an electride, count as an atom's unless the density has a maximum there.", "The remaining notes are on the crystal's structure and ground state.", "r²SCAN puts the magnetic metals Cr, Fe and Co too low in energy beside many of their compounds, so one that has been made can seem unstable, most of all where that element is among its competing phases."], "structure": {"cell": {"a": 8.126, "b": 10.329, "c": 6.498, "beta": 104.28}, "sites": [["La", "4i", 0.2781, 0, 0.8971], ["La", "8j", 0.1122, 0.1961, 0.2887], ["Co", "2a", 0, 0, 0], ["In", "2d", 0, 0.5, 0.5]], "relaxed_in": "r²SCAN", "starting_structure": "a calculated one from the Alexandria database"}, "values": {"mean_charges_e": {"La": 0.53, "Co": -1.56, "In": -1.61}, "mean_basin_volumes_Å3": {"La": 33.0, "Co": 22.7, "In": 43.5}}, "ground_state": {"method": "r²SCAN", "program": "our DFT code", "energy_above_hull_meV_per_atom": 85, "magnetic_order": "none"}, "run_times": {"this_property": ["Our DFT code, r²SCAN single point with Bader charges (8 atoms, 360 k-points): 21 s on 16 vCPUs (Intel Xeon)."]}}